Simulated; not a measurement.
{"formula": "KPbBr3", "space_group": "R3c", "property": "band gap", "method": {"name": "HSE06, without phonons or spin–orbit coupling, but for the values that name the coupling", "program": "dft", "known_error": "In our tests on 56 compounds of Tl, Pb or Bi, HSE06 without spin–orbit coupling missed the measured gap by 0.5 eV on average, and was usually too wide."}, "notes": ["The change that spin–orbit coupling makes to the gap is from HSE06 made self-consistent with it.", "If this is a halide perovskite, its gap with the coupling is far too narrow: in our tests by 0.5 eV with germanium, and in static cubic cells by 1.1 to 2.1 with tin and 1.5 with lead."], "caution": "The crystal's structure or ground state is in some doubt; see the notes after the results.", "values": {"band_gap_eV": 3.27, "gap_type": "direct", "valence_top_at": "Γ", "conduction_bottom_at": "Γ", "least_direct_gap_eV": 3.27, "band_gap_with_spin_orbit_eV": 2.12, "gap_type_with_spin_orbit": "indirect, but nearly direct", "least_direct_gap_with_spin_orbit_eV": 2.13}, "structure": {"cell": {"a": 8.018, "c": 20.075}, "sites": [["K", "6a", 0, 0, 0], ["Pb", "6a", 0, 0, 0.2128], ["Br", "18b", 0.0617, 0.3541, 0.2856]], "relaxed_in": "r²SCAN+rVV10", "starting_structure": "a calculated one from the Alexandria database"}, "ground_state": {"method": "r²SCAN+rVV10", "program": "dft", "energy_above_hull_meV_per_atom": 41, "band_gap_eV": 2.94, "band_gap_with_spin_orbit_eV": 1.81, "magnetic_order": "none"}, "notes_on_the_results": {"notes": ["The remaining notes are on the crystal's structure and ground state.", "Another structure of this formula, one built by analogy in space group Pnma, lies 38 meV per atom below the crystal."]}, "run_times": {"this_property": ["HSE06 single point with band energies, 2 runs (10 atoms): 11 s (2×2×2 k-mesh, bands at 2 k-points) and 15 s (3×3×3 k-mesh, bands at 1 k-point) on 16 vCPUs.", "HSE06+SOC single point with band energies (10 atoms, 2×2×2 k-mesh, bands at 2 k-points): 2.2 min on 16 vCPUs (Intel Xeon).", "Together these used 42 vCPU-minutes."]}}